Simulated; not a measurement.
{"formula": "Ba4RhSbO8", "space_group": "Cmmm", "property": "point defect", "of": {"defect": "interstitial O"}, "method": {"name": "DD-RSH-CAM supercell at one k-point, with the atoms held where r²SCAN left them after a search in PBEsol, and corrected for its size", "program": "VASP 6.6.1, with our DFT code for the band gap and the permittivities, and pydefect 0.10.1 for the correction"}, "notes": ["Charges from 0 to −2 were calculated, in a supercell of 84 atoms whose images lie 11.5 Å apart. There, at one mean-value k-point, away from Γ, VASP relaxed ten defect structures with PBEsol, and then, with r²SCAN, the best at each charge that the defect held. A relaxation stops, often at its first step in the second functional, once it is predicted to gain under 4 meV more in the first or 8 meV in the second, and that gain is counted. One that runs out of steps may have up to 50 meV left. The size correction (after Kumagai and Oba) uses a static permittivity of 12.8 to 15.8 by axis.", "Only its likeliest places were calculated, so a lower one may have been missed. Only the nearest neighbours are listed, so longer bonds may be left out."], "caution": "Some of these results are doubtful; see the notes after them.", "structure": {"cell": {"a": 5.76, "b": 13.321, "c": 5.76}, "sites": [["Ba", "4i", 0, 0.3535, 0], ["Ba", "4j", 0, 0.144, 0.5], ["Rh", "2a", 0, 0, 0], ["Sb", "2c", 0.5, 0, 0.5], ["O", "4i", 0, 0.158, 0], ["O", "4j", 0, 0.3509, 0.5], ["O", "8o", 0.2535, 0, 0.2576]], "relaxed_in": "r²SCAN", "starting_structure": "a guess, made by putting other elements into another crystal's structure, and relaxing or resizing it with learned potentials"}, "values": {"host_band_gap_eV": 3.38, "stable_charges": [0, -2], "further_charges_may_be_stable": true, "transition_levels": [{"charges": "0/-2", "above_valence_band_eV": 2.92, "below_conduction_band_eV": 0.46}]}, "ground_state": {"method": "r²SCAN", "program": "our DFT code", "energy_above_hull_meV_per_atom": 0, "magnetic_order": "none"}, "notes_on_the_results": {"notes": ["VASP then ran DD-RSH-CAM on three of the defect's structures and on the perfect cell, with the atoms held. Those are the states that were stable in r²SCAN or might become so, and the hybrid hasn't tested any other charge. The valence-band top is the perfect cell's highest level, moved by r²SCAN's step from its k-point to the true top, and the gap of 3.4 eV is DD-RSH-CAM's by our DFT code. These values leave out spin–orbit coupling, which narrows the ground state's gap by 0.02 eV. DD-RSH-CAM's share of exact exchange falls from 100% at short range to 22% at long range, which is the inverse of the crystal's electronic permittivity, and is half way between at 0.3 Å. Where a band edge is made of d levels whose shell isn't full, DD-RSH-CAM's gap can be far too wide: by 1 to 3 eV in the monoxides from MnO to NiO (Liu et al., 2020, J. Phys.: Condens. Matter 32, 015502). In our tests it is 0.7 eV too wide in TiO₂, whose shell is empty, and in LiCoO₂, whose cobalt has no moment, it is 6.5 eV where HSE06 gives 4.2.", "As the Fermi level rises through the gap, the defect's charge goes from 0 to −2. (0/−2) lies 2.92 eV above the valence-band top and 0.46 eV below the conduction-band bottom. It takes more than one electron at once (negative U), and there the charge −1 lies 0.30 eV higher. No positive state was found to be stable in the gap.", "Counting from the valence-band top, the study from r²SCAN's energies, in HSE06's gap of 1.8 eV, has (0/−2) at 1.84 eV. That puts (0/−2) 0.00 eV below HSE06's conduction-band bottom.", "At a charge of −2, it has 4 Ba at 2.37 to 2.41 Å and 4 O at 2.70 to 2.79 Å. At a charge of 0, it has 1 O at 1.47 Å.", "At a charge of 0, DD-RSH-CAM leaves a force of 1.6 eV/Å, net of any in the perfect cell, on an atom, so that state might gain up to some tenths of an eV by relaxing.", "No run was made at a positive charge, since the search stops where PBEsol shows no level of the defect's own for more holes, so such a state isn't ruled out. Not every starting structure settled in the search for a distortion that traps a hole at a charge of −2, so a lower state at a charge of −1 may have been missed.", "The remaining notes are on the crystal's structure and ground state.", "In our tests on compounds of Rh, Ir, Pd, Pt or Au with oxygen or a halogen, so narrow a gap in r²SCAN was typically 45 to 65% narrower than HSE06's, which may itself be too wide."], "on_the_method": {"known_error": "This sort of defect wasn't checked systematically, but donors' levels deeper than 0.1 eV were 0.4 eV from measured ones on average, and anion vacancies' 0.2 eV."}}, "run_times": {"this_property": ["Our DFT code, r²SCAN DFPT permittivity and Born charges with their ground state (14 atoms, 200 k-points, further k-points of its own for the field's response): 73 s on 16 vCPUs (AMD EPYC).", "Our DFT code, RPA@r²SCAN dielectric matrix at one q-point with its ground state (14 atoms, 4 k-points, 922 empty bands, 150 eV screening cutoff): 37 s on 16 vCPUs (Intel Xeon).", "Our DFT code, DD-RSH-CAM single point (14 atoms, 90 k-points): 96 s on 16 vCPUs (Intel Xeon).", "Our DFT code, DD-RSH-CAM's screened stand-in single point with band energies (14 atoms, 90 k-points, bands at 4 k-points): 2.8 min on 16 vCPUs (Intel Xeon).", "Our DFT code, r²SCAN single point (14 atoms, 48 k-points): 5 s on 4 vCPUs (AMD EPYC).", "Our DFT code, HSE06 single point with band energies (14 atoms, 90 k-points, bands at 4 k-points): 2.3 min on 16 vCPUs (Intel Xeon).", "Our DFT code, r²SCAN single point with band energies (14 atoms, 90 k-points, bands at 4 k-points): 10 s on 4 vCPUs (AMD EPYC).", "Our DFT code, r²SCAN DFPT Γ-point phonons, permittivity and Born charges with their ground state (14 atoms, 200 k-points, further k-points of its own for the field's response): 98 s on 16 vCPUs (AMD EPYC).", "pydefect, finite-size charge corrections, 8 runs: 2 s each on 4 vCPUs, summing to 16 s.", "Its runs, timed or not, include those on the perfect crystal, and the semilocal search for the defect's structures."]}}